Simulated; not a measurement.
{"material": "amorphous Al₅₁Si₂₀Y₁₅La₁₄ oxide", "nominal_atomic_percent": {"Al": 19.62, "La": 5.38, "O": 61.54, "Si": 7.69, "Y": 5.77}, "how_its_cells_were_made": "The learned potential PET-MAD-S 1.6 cooled 6 melts of about 100 atoms (starting temperature 3300 to 4100 K) at 72 to 90 K/ps, with its pressure corrected to DFT's, to 45% of their starting temperature, and then to 300 K in a few ps. VASP, in r²SCAN+rVV10 without spin, then relaxed each glass's atoms and volume at 0 K. Springs kept the hot anions from pairing. So fast a quench leaves more disorder than a real glass has, and the composition may really crystallise or unmix.", "cell": "Number 3 of 6. One cell's values scatter about the glass's.", "atoms_in_the_cell": {"Al": 20, "La": 5, "O": 61, "Si": 8, "Y": 5}, "structure": {"method": "A learned potential's quench, last relaxed in r²SCAN+rVV10 by our DFT code.", "cubic_cell_side_angstrom": 10.739, "positions_angstrom": {"Al": [[6.88, 8.15, 8.66], [6.38, 0.37, 4.39], [7.49, 10.47, 1.65], [2.27, 10.06, 6.8], [1.99, 6.09, 3.01], [3.6, 6.5, 5.21], [9.4, 1.83, 0.25], [8.98, 7.23, 0.29], [4.31, 6.14, 10.36], [4.37, 3.86, 4.09], [5.28, 9.32, 6.05], [3.31, 0.92, 4.84], [9.68, 7.23, 2.84], [3.06, 5.13, 7.88], [0.78, 10.09, 3.92], [4.73, 10.29, 8.82], [5.64, 5.56, 7.21], [10.68, 9.93, 0.96], [5.92, 8.42, 0.43], [1.69, 1.65, 2.34]], "La": [[9.23, 2.06, 3.64], [8.75, 9.27, 5.74], [1.87, 1.72, 9.42], [7.79, 2.11, 7.23], [6.34, 7.29, 3.48]], "O": [[0.33, 8.43, 4.21], [7.08, 6.47, 8.08], [3.81, 5.54, 3.75], [4.46, 5.96, 8.61], [10.39, 6.39, 10.35], [1.18, 10.44, 8.2], [9.81, 8.46, 1.45], [2.87, 3.38, 7.82], [3.91, 4.46, 10.67], [8.51, 7.65, 4.05], [2.91, 7.21, 10.46], [8.99, 4.35, 8.05], [2.61, 1.18, 6.67], [4.18, 9.19, 1.1], [6.44, 4.11, 7.95], [9.4, 0.4, 7.59], [1.85, 6.46, 4.94], [0.21, 5.99, 2.93], [5.38, 8.74, 9.46], [6.53, 10.72, 0.18], [5.52, 6.67, 0.76], [3.19, 1.1, 3.1], [0.79, 3.14, 6.19], [6.52, 0.79, 2.71], [3.71, 0.44, 9.94], [2.66, 2.32, 0.94], [3.18, 2.86, 5.01], [10.39, 0.2, 10.15], [5.84, 3.32, 4.93], [10.22, 7.0, 6.18], [6.98, 4.88, 3.27], [6.52, 5.75, 5.64], [4.88, 0.31, 5.27], [8.67, 6.19, 1.68], [6.7, 9.07, 7.19], [0.12, 2.76, 10.59], [7.72, 5.08, 10.23], [5.81, 2.4, 0.21], [1.46, 9.12, 0.27], [5.99, 0.88, 8.57], [0.49, 2.75, 2.85], [6.85, 8.88, 1.87], [8.71, 3.1, 1.43], [6.59, 9.38, 4.68], [9.93, 8.75, 8.62], [1.45, 5.73, 7.91], [2.16, 10.29, 4.97], [3.97, 9.73, 7.33], [8.48, 3.85, 5.31], [10.1, 0.12, 4.51], [9.1, 0.42, 1.47], [8.11, 1.84, 9.74], [4.02, 5.28, 6.38], [7.71, 0.98, 5.29], [1.6, 8.39, 6.71], [2.11, 4.76, 1.79], [4.56, 7.89, 5.31], [0.93, 0.01, 2.25], [2.47, 7.63, 2.33], [4.5, 3.48, 2.34], [7.66, 8.07, 10.23]], "Si": [[2.76, 8.35, 0.93], [6.59, 1.35, 10.01], [7.65, 5.0, 8.66], [3.31, 3.82, 1.26], [0.82, 7.6, 5.53], [7.03, 4.44, 4.82], [10.32, 10.3, 8.61], [2.31, 2.75, 6.42]], "Y": [[6.8, 4.26, 1.2], [4.52, 0.78, 1.31], [10.38, 4.91, 6.58], [0.99, 7.52, 9.11], [10.45, 4.62, 1.17]]}}, "density": {"method": "The volume that VASP's r²SCAN+rVV10 gave after the learned potential's quench.", "known_error": "It was 4% from the measured density (root mean square) in 45 oxide glasses and dense films.", "g_per_cm3": 3.86}, "thermal_conductivity": {"method": "Calculated by the harmonic theory of Allen and Feldman, in r²SCAN+rVV10 without spin, by our plane-wave PAW DFT code. That relaxed the cell's atoms again at its volume, to 0.003 eV/Å, and found its force constants by perturbation theory, at 500 eV and Γ. They were interpolated to 4×4×4 wavevectors, with the long-ranged forces of the Born charges. A mode's diffusivity sums its couplings to the others by the heat flux, and we gave that sum's delta function a Gaussian's standard deviation of 1.4 meV, which is four spacings of the lower half of the modes. The modes have Bose–Einstein statistics, and the structure is frozen at every temperature. Anharmonicity, the long free paths of sound waves, any electrons' heat and a film's interfaces are left out.", "known_error": "It usually reads low, and it failed its check on films. For about 55 bulk oxide glasses at room temperature, it gave a median 0.8 of the measured value, and 0.65 to 1.1 for eight in ten. About a quarter of those were measured as diffusivities, which we multiplied by our own heat capacities. For 19 oxide and nitride films the median was 0.8 too, but that range was 0.5 to 1.6, and it predicted the changes between one laboratory's films no better than assuming none. In–Zn and In–Ga–Zn oxides read 0.45 to 0.75, and no oxide of Hf or Zr could be checked. Other temperatures are nearly unchecked, and the cold values can be much lower still, as Si₃N₄'s was at 100 K.", "at_300_k_w_per_m_k": 0.87, "along_x_y_and_z_at_300_k_w_per_m_k": [0.856, 0.873, 0.88], "by_temperature_w_per_m_k": {"100 K": 0.401, "150 K": 0.577, "200 K": 0.706, "250 K": 0.801, "300 K": 0.87, "400 K": 0.96, "500 K": 1.01, "600 K": 1.05}}, "dielectric_response": {"method": "Perturbation theory in r²SCAN+rVV10 by our DFT code, on a shifted 2×2×2 mesh, with the ions' part from the harmonic modes at Γ. One soft mode can dominate that part in a cell.", "known_error": "These weren't themselves checked against measurements. In 356 oxide cells both constants were a median 2% above those of a method in VASP, whose static constant erred by about 25% against measured oxides. That one was 1.6 to 1.8 times too high for five of nine films with much La or Zr, and only 0.4 to 0.6 of the four highest measured constants, those of Nb₂O₅, SrTa₂O₆, LaLuO₃ and a bismuth borate.", "electronic_dielectric_constant": 3.04, "static_dielectric_constant": 10.5, "mean_born_charges_e": {"Al": 2.78, "La": 3.94, "O": -1.94, "Si": 3.07, "Y": 3.66}}, "run_times": ["r²SCAN+rVV10 relaxation, perturbation theory with a field and Allen–Feldman sums in our DFT code (99 atoms): 483 s on 16 vCPUs (AMD EPYC)."]}